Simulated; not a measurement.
{"material": "β-Al₀.₇₅In₀.₅Ga₀.₇₅O₃/β-Al₁.₂₅In₀.₅Ga₀.₂₅O₃ on β-Al₀.₇₅In₀.₅Ga₀.₇₅O₃(−201)", "family": "junctions of β-Ga₂O₃'s alloys", "design": {"substrate": "beta-Al0.75In0.5Ga0.75O3", "face": "-201", "first": "beta-Al0.75In0.5Ga0.75O3", "second": "beta-Al1.25In0.5Ga0.25O3"}, "junction": "β-Al₀.₇₅In₀.₅Ga₀.₇₅O₃/β-Al₁.₂₅In₀.₅Ga₀.₂₅O₃ on β-Al₀.₇₅In₀.₅Ga₀.₇₅O₃(−201)", "structure": "β-gallia", "substrate": "β-Al₀.₇₅In₀.₅Ga₀.₇₅O₃", "face": "(−201)", "method": {"program": "dft", "version": "0.2.0 for most permittivities and relaxations of superlattices", "settings": "PAW at 520 eV. Each layer is relaxed in r²SCAN as a strained bulk crystal. Its band edges are those of a dielectric-dependent hybrid, which is PBE0 with its share of exact exchange set once to the inverse of the layer's electronic permittivity in r²SCAN. r²SCAN adds the shifts from a finer k-mesh and from spin–orbit coupling. The potentials at the atoms of an r²SCAN superlattice line up the two layers, whose middles are held while the interfaces relax, and the barriers are the mean of its two interfaces'."}, "check_against_measurements": {"summary": "The barrier for electrons was compared with 10 measured junctions of β-(Al,Ga)₂O₃ on β-Ga₂O₃ (Bhuiyan et al., 2020, 2021 and 2023; Wakabayashi et al., 2018), each a valence offset from photoemission plus measured gaps, with up to 52% Al, which was rounded to eighths. Its mean error was 0.07 eV in a value and 0.12 eV in a change between two junctions, but nine of the ten come from one laboratory and are uncertain by 0.15 to 0.2 eV, and four are on (100), which isn't offered here since its calculated value depends by up to 0.2 eV on where the alloy's cell is cut. The barrier for holes, on which the type of alignment rests, failed its check, and the face's effect, alloys with In or more Al, other substrates and the gaps are unchecked.", "properties": {"barrier for electrons": {"bar": "met", "least_change_taken_as_resolved": "0.2 eV"}}, "failed": {"barrier for holes": "an error in a change of 0.133 eV, against a bar of 0.06 and 0.125 for predicting no change"}}, "warnings": "An alloy is one small ordered cell, the interfaces are undoped, and the atoms don't vibrate. Whether a layer could be grown, or would relax its strain, separate or take another structure, is untested.", "definitions": "The barrier for electrons is the second layer's conduction edge less the first's, and that for holes is the first's valence edge less the second's. Of the four methods, the last is the result, and the only one that the check against measurements speaks of. The substrate only sets the lattice in the plane. Strain is positive under tension, against a lattice that in an alloy is interpolated linearly between calculated ones.", "barriers_from_the_first_layer_into_the_second_eV": {"r²SCAN": {"electrons": 0.348, "holes": 0.063}, "HSE06": {"electrons": 0.322, "holes": 0.092}, "dielectric-dependent hybrid": {"electrons": 0.382, "holes": 0.217}, "that hybrid with spin–orbit coupling": {"electrons": 0.382, "holes": 0.217}}, "calculated_alignment": "straddling (type I)", "layers": [{"material": "β-Al₀.₇₅In₀.₅Ga₀.₇₅O₃", "is_an_ordered_model_of_an_alloy": true, "strains_along_the_cell_vectors_in_the_plane_percent": [0.0, 0.0], "principal_strains_in_the_plane_percent": [0.0, 0.0], "strain_along_the_growth_percent": 0.19, "mean_bonds_A": {"In–O": 2.14, "Al–O": 1.976, "Al–O in tetrahedra": 1.802, "Ga–O in tetrahedra": 1.841}, "electronic_permittivity_r2scan": 3.53, "share_of_exact_exchange": 0.283, "orbitals_of_the_edges_r2scan": {"valence": {"O 2p": 0.97, "Al 3p": 0.011, "Ga 4p": 0.005}, "conduction": {"O 2s": 0.272, "O 2p": 0.106, "In 5s": 0.235, "In 5p": 0.016, "Al 3s": 0.092, "Al 3p": 0.006, "Ga 4s": 0.267, "Ga 4p": 0.006}}, "gap_eV": {"r²SCAN": 2.835, "HSE06": 3.904, "dielectric-dependent hybrid": 4.955, "that hybrid with spin–orbit coupling": 4.957}, "structure_before_relaxing_A": {"symbols": ["O", "O", "O", "O", "O", "O", "O", "O", "O", "O", "O", "O", "In", "Al", "In", "Al", "Al", "Ga", "Ga", "Ga"], "cell": [[15.048914, 0.0, 0.0], [0.0, 3.084, 0.0], [3.455896, 0.0, 4.711415]], "positions": [[3.353391, 0.0, 1.022377], [10.877848, 1.542, 1.022377], [13.32614, 0.0, 1.036511], [5.801683, 1.542, 1.036511], [8.380074, 0.0, 1.248525], [15.904531, 1.542, 1.248525], [10.124736, 0.0, 3.46289], [2.600279, 1.542, 3.46289], [5.178669, 0.0, 3.674904], [12.703126, 1.542, 3.674904], [15.151418, 0.0, 3.689038], [7.626961, 1.542, 3.689038], [5.137366, 0.0, 0.028268], [12.661823, 1.542, 0.028268], [13.367444, 0.0, 4.683147], [5.842987, 1.542, 4.683147], [15.025032, 0.0, 1.813895], [7.500575, 1.542, 1.813895], [3.479778, 0.0, 2.89752], [11.004235, 1.542, 2.89752]]}, "structure_after_relaxing_A": {"symbols": ["O", "O", "O", "O", "O", "O", "O", "O", "O", "O", "O", "O", "In", "Al", "In", "Al", "Al", "Ga", "Ga", "Ga"], "cell": [[15.048914, 0.0, 0.0], [0.0, 3.084, 0.0], [3.494839, 0.0, 4.720564]], "positions": [[3.14277, 0.0, 1.072826], [11.17286, 1.542, 1.003584], [13.524986, -0.0, 0.927576], [5.766944, 1.542, 1.174625], [8.30814, 0.0, 1.329552], [15.851182, 1.542, 1.266978], [10.226531, -0.0, 3.366419], [2.638506, 1.542, 3.485523], [5.074484, 0.0, 3.829403], [12.75805, 1.542, 3.551724], [15.380001, -0.0, 3.596582], [7.385471, 1.542, 3.708648], [5.039123, 0.0, -0.014775], [12.844232, 1.542, -0.005639], [13.514876, -0.0, 4.710899], [5.701887, 1.542, 4.771973], [15.109181, -0.0, 1.789042], [7.434282, 1.542, 1.858262], [3.459353, 0.0, 2.928656], [11.104676, 1.542, 2.853784]]}}, {"material": "β-Al₁.₂₅In₀.₅Ga₀.₂₅O₃", "is_an_ordered_model_of_an_alloy": true, "strains_along_the_cell_vectors_in_the_plane_percent": [0.93, 1.05], "principal_strains_in_the_plane_percent": [0.93, 1.05], "strain_along_the_growth_percent": -0.62, "mean_bonds_A": {"In–O": 2.145, "Al–O": 1.981, "Al–O in tetrahedra": 1.787, "Ga–O in tetrahedra": 1.829}, "electronic_permittivity_r2scan": 3.33, "share_of_exact_exchange": 0.3, "orbitals_of_the_edges_r2scan": {"valence": {"O 2p": 0.969, "Al 3p": 0.02}, "conduction": {"O 2s": 0.272, "O 2p": 0.111, "In 5s": 0.272, "In 5p": 0.02, "Al 3s": 0.174, "Al 3p": 0.009, "Ga 4s": 0.141}}, "gap_eV": {"r²SCAN": 3.247, "HSE06": 4.318, "dielectric-dependent hybrid": 5.554, "that hybrid with spin–orbit coupling": 5.556}, "structure_before_relaxing_A": {"symbols": ["O", "O", "O", "O", "O", "O", "O", "O", "O", "O", "O", "O", "In", "Al", "In", "Al", "Al", "Al", "Al", "Ga"], "cell": [[15.048914, 0.0, 0.0], [0.0, 3.084, 0.0], [3.40789, 0.0, 4.646116]], "positions": [[3.342974, 0.0, 1.008207], [10.867431, 1.542, 1.008207], [13.315579, 0.0, 1.022146], [5.791122, 1.542, 1.022146], [8.367352, 0.0, 1.231221], [15.891809, 1.542, 1.231221], [10.089452, 0.0, 3.414896], [2.564995, 1.542, 3.414896], [5.141225, 0.0, 3.623971], [12.665682, 1.542, 3.623971], [15.11383, 0.0, 3.637909], [7.589373, 1.542, 3.637909], [5.137078, 0.0, 0.027877], [12.661535, 1.542, 0.027877], [13.319726, 0.0, 4.61824], [5.795269, 1.542, 4.61824], [15.006549, 0.0, 1.788755], [7.482092, 1.542, 1.788755], [3.450255, 0.0, 2.857362], [10.974712, 1.542, 2.857362]]}, "structure_after_relaxing_A": {"symbols": ["O", "O", "O", "O", "O", "O", "O", "O", "O", "O", "O", "O", "In", "Al", "In", "Al", "Al", "Al", "Al", "Ga"], "cell": [[15.048914, 0.0, 0.0], [0.0, 3.084, 0.0], [3.486888, 0.0, 4.644552]], "positions": [[3.15195, -0.0, 1.095494], [11.193403, 1.542, 1.003988], [13.54105, 0.0, 0.899323], [5.860592, 1.542, 1.10419], [8.233058, -0.0, 1.363023], [15.859769, 1.542, 1.240383], [10.20953, 0.0, 3.299539], [2.681337, 1.542, 3.391335], [4.996521, -0.0, 3.731676], [12.756573, 1.542, 3.541619], [15.388409, 0.0, 3.544593], [7.34961, 1.542, 3.602514], [5.021004, -0.0, -0.003663], [12.857377, 1.542, -0.033087], [13.505201, 0.0, 4.697281], [5.679837, 1.542, 4.652595], [15.119903, 0.0, 1.747461], [7.435099, 1.542, 1.821017], [3.413296, -0.0, 2.895339], [11.104506, 1.542, 2.850903]]}}], "superlattice": {"thicknesses_A": {"β-Al₀.₇₅In₀.₅Ga₀.₇₅O₃": 14.2, "β-Al₁.₂₅In₀.₅Ga₀.₂₅O₃": 13.9}, "atoms_held": [1, 4, 7, 10, 13, 16, 19, 22, 25, 28, 31, 34, 37, 40, 43, 46, 49, 52, 55, 58, 61, 64, 67, 70, 73, 76, 79, 82, 85, 88, 91, 94, 97, 100, 103, 106, 109, 112, 115, 118], "structure_before_relaxing_A": {"symbols": ["O", "O", "O", "O", "O", "O", "O", "O", "O", "O", "O", "O", "O", "O", "O", "O", "O", "O", "O", "O", "O", "O", "O", "O", "O", "O", "O", "O", "O", "O", "O", "O", "O", "O", "O", "O", "In", "In", "In", "Al", "Al", "Al", "In", "In", "In", "Al", "Al", "Al", "Al", "Al", "Al", "Ga", "Ga", "Ga", "Ga", "Ga", "Ga", "Ga", "Ga", "Ga", "O", "O", "O", "O", "O", "O", "O", "O", "O", "O", "O", "O", "O", "O", "O", "O", "O", "O", "O", "O", "O", "O", "O", "O", "O", "O", "O", "O", "O", "O", "O", "O", "O", "O", "O", "O", "In", "In", "In", "Al", "Al", "Al", "In", "In", "In", "Al", "Al", "Al", "Al", "Al", "Al", "Al", "Al", "Al", "Al", "Al", "Al", "Ga", "Ga", "Ga"], "cell": [[15.048914, 0.0, 0.0], [0.0, 3.084, 0.0], [5.896267, 0.0, 28.095348]], "positions": [[3.14277, 0.0, 1.072826], [6.637609, 0.0, 5.79339], [10.132448, 0.0, 10.513954], [11.17286, 1.542, 1.003584], [14.667699, 1.542, 5.724148], [3.113624, 1.542, 10.444712], [13.524986, 0.0, 0.927576], [1.970911, 0.0, 5.64814], [5.46575, 0.0, 10.368704], [5.766944, 1.542, 1.174625], [9.261783, 1.542, 5.895189], [12.756622, 1.542, 10.615753], [8.30814, 0.0, 1.329552], [11.802979, 0.0, 6.050116], [15.297818, 0.0, 10.77068], [0.802268, 1.542, 1.266978], [4.297107, 1.542, 5.987542], [7.791946, 1.542, 10.708106], [10.226531, 0.0, 3.366419], [13.72137, 0.0, 8.086983], [17.216209, 0.0, 12.807547], [2.638506, 1.542, 3.485523], [6.133345, 1.542, 8.206087], [9.628184, 1.542, 12.926651], [5.074484, 0.0, 3.829403], [8.569323, 0.0, 8.549967], [12.064162, 0.0, 13.270531], [12.75805, 1.542, 3.551724], [16.252889, 1.542, 8.272288], [4.698814, 1.542, 12.992852], [15.380001, 0.0, 3.596582], [3.825926, 0.0, 8.317146], [7.320765, 0.0, 13.03771], [7.385471, 1.542, 3.708648], [10.88031, 1.542, 8.429212], [14.375149, 1.542, 13.149776], [10.93539, 0.0, 28.080573], [8.533962, 0.0, 4.705789], [12.028801, 0.0, 9.426353], [18.740499, 1.542, 28.089709], [1.290157, 1.542, 4.714925], [4.784996, 1.542, 9.435489], [13.514876, 0.0, 4.710899], [17.009715, 0.0, 9.431463], [5.45564, 0.0, 14.152027], [5.701887, 1.542, 4.771973], [9.196726, 1.542, 9.492537], [12.691565, 1.542, 14.213101], [15.109181, 0.0, 1.789042], [3.555106, 0.0, 6.509606], [7.049945, 0.0, 11.23017], [7.434282, 1.542, 1.858262], [10.929121, 1.542, 6.578826], [14.42396, 1.542, 11.29939], [3.459353, 0.0, 2.928656], [6.954192, 0.0, 7.64922], [10.449031, 0.0, 12.369784], [11.104676, 1.542, 2.853784], [14.599515, 1.542, 7.574348], [3.04544, 1.542, 12.294912], [13.636467, 0.0, 15.257186], [17.123355, 0.0, 19.901738], [5.561329, 0.0, 24.54629], [6.629006, 1.542, 15.16568], [10.115894, 1.542, 19.810232], [13.602782, 1.542, 24.454784], [8.976653, 0.0, 15.061015], [12.463541, 0.0, 19.705567], [15.950429, 0.0, 24.350119], [16.345109, 1.542, 15.265882], [4.783083, 1.542, 19.910434], [8.269971, 1.542, 24.554986], [3.668661, 0.0, 15.524715], [7.155549, 0.0, 20.169267], [10.642437, 0.0, 24.813819], [11.295372, 1.542, 15.402075], [14.78226, 1.542, 20.046627], [18.269148, 1.542, 24.691179], [5.645133, 0.0, 17.461231], [9.132021, 0.0, 22.105783], [12.618909, 0.0, 26.750335], [13.165854, 1.542, 17.553027], [16.652742, 1.542, 22.197579], [20.13963, 1.542, 26.842131], [15.481038, 0.0, 17.893368], [18.967926, 0.0, 22.53792], [7.4059, 0.0, 27.182472], [8.192176, 1.542, 17.703311], [11.679064, 1.542, 22.347863], [15.165952, 1.542, 26.992415], [10.824012, 0.0, 17.706285], [14.3109, 0.0, 22.350837], [17.797788, 0.0, 26.995389], [17.834127, 1.542, 17.764206], [6.272101, 1.542, 22.408758], [9.758989, 1.542, 27.05331], [15.505521, 0.0, 14.158029], [18.992409, 0.0, 18.802581], [7.430383, 0.0, 23.447133], [8.29298, 1.542, 14.128605], [11.779868, 1.542, 18.773157], [15.266756, 1.542, 23.417709], [8.940804, 0.0, 18.858973], [12.427692, 0.0, 23.503525], [10.018313, 0.0, 0.052729], [16.164354, 1.542, 18.814287], [19.651242, 1.542, 23.458839], [2.192949, 1.542, 0.008043], [10.555506, 0.0, 15.909153], [14.042394, 0.0, 20.553705], [17.529282, 0.0, 25.198257], [17.919616, 1.542, 15.982709], [6.35759, 1.542, 20.627261], [9.844478, 1.542, 25.271813], [13.897813, 0.0, 17.057031], [17.384701, 0.0, 21.701583], [5.822675, 0.0, 26.346135], [6.540109, 1.542, 17.012595], [10.026997, 1.542, 21.657147], [13.513885, 1.542, 26.301699]]}, "structure_after_relaxing_A": {"symbols": ["O", "O", "O", "O", "O", "O", "O", "O", "O", "O", "O", "O", "O", "O", "O", "O", "O", "O", "O", "O", "O", "O", "O", "O", "O", "O", "O", "O", "O", "O", "O", "O", "O", "O", "O", "O", "In", "In", "In", "Al", "Al", "Al", "In", "In", "In", "Al", "Al", "Al", "Al", "Al", "Al", "Ga", "Ga", "Ga", "Ga", "Ga", "Ga", "Ga", "Ga", "Ga", "O", "O", "O", "O", "O", "O", "O", "O", "O", "O", "O", "O", "O", "O", "O", "O", "O", "O", "O", "O", "O", "O", "O", "O", "O", "O", "O", "O", "O", "O", "O", "O", "O", "O", "O", "O", "In", "In", "In", "Al", "Al", "Al", "In", "In", "In", "Al", "Al", "Al", "Al", "Al", "Al", "Al", "Al", "Al", "Al", "Al", "Al", "Ga", "Ga", "Ga"], "cell": [[15.048914, 0.0, 0.0], [0.0, 3.084, 0.0], [5.896267, 0.0, 28.095348]], "positions": [[3.120473, -0.0, 1.048634], [6.637609, 0.0, 5.79339], [10.134597, 0.0, 10.513376], [11.203003, 1.542, 1.028426], [14.667699, 1.542, 5.724148], [3.113989, 1.542, 10.438002], [13.554475, 0.0, 0.924535], [1.970911, 0.0, 5.64814], [5.461528, -0.0, 10.36747], [5.745126, 1.542, 1.156566], [9.261783, 1.542, 5.895189], [12.754836, 1.542, 10.625863], [8.296551, -0.0, 1.337219], [11.802979, 0.0, 6.050116], [15.285944, -0.0, 10.763017], [0.809886, 1.542, 1.274098], [4.297107, 1.542, 5.987542], [7.789401, 1.542, 10.703122], [10.230118, -0.0, 3.371492], [13.72137, 0.0, 8.086983], [17.19481, 0.0, 12.776618], [2.638182, 1.542, 3.478232], [6.133345, 1.542, 8.206087], [9.630194, 1.542, 12.914812], [5.069088, 0.0, 3.820945], [8.569323, 0.0, 8.549967], [12.082164, 0.0, 13.271665], [12.770636, 1.542, 3.55807], [16.252889, 1.542, 8.272288], [4.666949, 1.542, 13.014217], [15.385822, -0.0, 3.603313], [3.825926, 0.0, 8.317146], [7.303284, -0.0, 13.027594], [7.380158, 1.542, 3.706874], [10.88031, 1.542, 8.429212], [14.386794, 1.542, 13.168095], [10.89547, -0.0, 28.063557], [8.533962, 0.0, 4.705789], [12.031776, -0.0, 9.43173], [18.773356, 1.542, 28.092575], [1.290157, 1.542, 4.714925], [4.781735, 1.542, 9.433101], [13.519868, -0.0, 4.720089], [17.009715, 0.0, 9.431463], [5.425914, -0.0, 14.164574], [5.697286, 1.542, 4.768507], [9.196726, 1.542, 9.492537], [12.715774, 1.542, 14.212674], [15.128004, 0.0, 1.798703], [3.555106, 0.0, 6.509606], [7.04597, 0.0, 11.222911], [7.409251, 1.542, 1.855566], [10.929121, 1.542, 6.578826], [14.424763, 1.542, 11.313745], [3.453766, 0.0, 2.910075], [6.954192, 0.0, 7.64922], [10.46257, 0.0, 12.369871], [11.114599, 1.542, 2.876209], [14.599515, 1.542, 7.574348], [3.025385, 1.542, 12.287957], [13.655886, -0.0, 15.279893], [17.123355, 0.0, 19.901738], [5.55902, -0.0, 24.547567], [6.597106, 1.542, 15.141396], [10.115894, 1.542, 19.810232], [13.600515, 1.542, 24.462615], [8.94499, -0.0, 15.06319], [12.463541, 0.0, 19.705567], [15.95287, 0.0, 24.35139], [16.365936, 1.542, 15.284061], [4.783083, 1.542, 19.910434], [8.272908, 1.542, 24.544407], [3.681996, 0.0, 15.520625], [7.155549, 0.0, 20.169267], [10.651618, 0.0, 24.817553], [11.285663, 1.542, 15.394522], [14.78226, 1.542, 20.046627], [18.270381, 1.542, 24.695681], [5.645685, 0.0, 17.461235], [9.132021, 0.0, 22.105783], [12.638645, -0.0, 26.78431], [13.16749, 1.542, 17.56079], [16.652742, 1.542, 22.197579], [20.136435, 1.542, 26.85219], [15.486713, -0.0, 17.901354], [18.967926, 0.0, 22.53792], [7.389659, -0.0, 27.181667], [8.183184, 1.542, 17.694802], [11.679064, 1.542, 22.347863], [15.196208, 1.542, 26.972352], [10.819175, 0.0, 17.69987], [14.3109, 0.0, 22.350837], [17.813944, 0.0, 27.005723], [17.840889, 1.542, 17.765604], [6.272101, 1.542, 22.408758], [9.749025, 1.542, 27.035677], [15.544298, 0.0, 14.174425], [18.992409, 0.0, 18.802581], [7.427628, 0.0, 23.442588], [8.258801, 1.542, 14.123934], [11.779868, 1.542, 18.773157], [15.26939, 1.542, 23.419626], [8.9364, 0.0, 18.849767], [12.427692, 0.0, 23.503525], [10.047412, 0.0, 0.040928], [16.169393, 1.542, 18.817517], [19.651242, 1.542, 23.458839], [2.168348, 1.542, 0.01107], [10.534083, -0.0, 15.899741], [14.042394, 0.0, 20.553705], [17.531589, -0.0, 25.205354], [17.94358, 1.542, 15.985046], [6.35759, 1.542, 20.627261], [9.844977, 1.542, 25.259079], [13.903411, -0.0, 17.074239], [17.384701, 0.0, 21.701583], [5.810776, -0.0, 26.347747], [6.532275, 1.542, 16.990951], [10.026997, 1.542, 21.657147], [13.532865, 1.542, 26.310047]]}}, "run_times": ["r²SCAN relaxation of a strained layer in the DFT code, 2 runs (20 atoms): 32 to 35 s each on 16 vCPUs (AMD EPYC).", "r²SCAN bands and permittivity of a strained layer in the DFT code, 2 runs (20 atoms): 65 to 145 s each on 16 vCPUs (AMD EPYC, Intel Xeon).", "r²SCAN, HSE06, dielectric-dependent hybrid and spin–orbit levels of a strained layer in the DFT code, 2 runs (20 atoms): 48 to 72 s each on 16 vCPUs (AMD EPYC, Intel Xeon).", "r²SCAN relaxation of the superlattice (120 atoms): 49 s on 16 vCPUs (AMD EPYC)."]}